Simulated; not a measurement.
{"formula": "Pt5IrSe12", "space_group": "C2/m", "property": "Bader charges", "method": {"name": "r²SCAN+rVV10, with Bader's analysis of the density", "program": "our DFT code", "known_error": "In our tests on over 100 crystals, our DFT code's and VASP's mean charges of an element differed by 0.01 e in the median, and by about 0.3 e at most, in perchlorates, where our DFT code's match a calculation with all the electrons."}, "notes": ["Sites are numbered by element in the order of the structure's list, and are given only where an element's atoms differ by 0.05 e or more.", "A Bader charge is not an oxidation state: in a salt it's usually smaller, and in an alloy it also counts how the atoms share the space.", "Our own script averages the atoms' charges, and gives any maximum of the density on a bond between two like atoms of a non-metal or metalloid to those atoms.", "Electrons between the atoms, as in an electride, count as an atom's unless the density has a maximum there.", "The values leave out spin–orbit coupling."], "values": {"mean_charges_e": {"Pt": 0.15, "Ir": 0.26, "Se": -0.09}, "charges_of_unlike_sites_e": {"Se1": -0.12, "Se2": -0.06, "Se3": -0.05, "Se4": -0.12}, "mean_basin_volumes_Å3": {"Pt": 17.8, "Ir": 17.3, "Se": 23.1}}, "structure": {"cell": {"a": 6.439, "b": 11.151, "c": 10.886, "beta": 101.37}, "sites": [["Pt", "2a", 0, 0, 0], ["Pt", "4g", 0, 0.3333, 0], ["Pt", "4h", 0, 0.1667, 0.5], ["Ir", "2d", 0, 0.5, 0.5], ["Se", "4i", 0.2093, 0, 0.6209], ["Se", "4i", 0.3739, 0, 0.1219], ["Se", "8j", 0.126, 0.1667, 0.8779], ["Se", "8j", 0.2058, 0.3345, 0.6209]], "relaxed_in": "r²SCAN+rVV10", "starting_structure": "a calculated one from the Alexandria database"}, "ground_state": {"method": "r²SCAN+rVV10", "program": "our DFT code", "energy_above_hull_meV_per_atom": 14, "magnetic_order": "none"}, "run_times": {"this_property": ["Our DFT code, r²SCAN+rVV10 single point with Bader charges (18 atoms, 320 k-points): 41 s on 16 vCPUs (AMD EPYC)."]}}